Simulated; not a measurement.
{"formula": "HgIn2S4", "space_group": "Fd-3m", "property": "an insulator's gap by GW with its levels iterated, and r²SCAN's screening held", "method": {"name": "evGW₀, starting from the crystal as relaxed in r²SCAN", "program": "VASP 6.6.1; our DFT code", "as_run": ["evGW₀, by VASP on top of our DFT code's G₀W₀, on the structure that r²SCAN relaxed in our DFT code, without spin–orbit coupling or phonons. The levels in G are iterated, while the orbitals and the screening stay r²SCAN's."], "by_quantity": ["band gap, least direct gap: evGW₀"], "in_general": "The quasiparticle levels are put back into the Green's function until they reproduce themselves, while the orbitals and the screening stay r²SCAN's. That suits s and p semiconductors, and fails where r²SCAN's bands are poor. Spin–orbit coupling and phonons are left out. On nine simple solids it missed measured gaps, with phonons' effect removed, by 0.1 eV on average and 0.4 at worst. Our DFT code calculates the first step and VASP the further cycles. Our own scripts extrapolate the first step in plane waves and k-points, add the cycles' change, and interpolate onto denser bands."}, "notes": ["evGW₀, by VASP on top of our DFT code's G₀W₀, on the structure that r²SCAN relaxed in our DFT code, without spin–orbit coupling or phonons. The levels in G are iterated, while the orbitals and the screening stay r²SCAN's."], "values": {"band_gap_by_evGW₀_in_eV": 1.58, "least_direct_gap_by_evGW₀_in_eV": 1.83}, "structure": {"origin_choice": 2, "cell": {"a": 10.943}, "sites": [["Hg", "8a", 0.125, 0.125, 0.125], ["In", "16d", 0.5, 0.5, 0.5], ["S", "32e", 0.2601, 0.2601, 0.2601]], "relaxed_in": "r²SCAN", "starting_structure": "a measured one from the Crystallography Open Database"}, "notes_on_the_results": {"notes": ["Band gap by evGW₀: 1.58 eV, indirect, from a point near k = (0.56, 0.56, 0) to Γ. The least direct gap is 1.83 eV, at Γ. Here k is in the reciprocal axes of the conventional cell.", "Between the two edge states r²SCAN gives a gap of 0.93 eV, one step of GW from it gives 1.49 and evGW₀ gives 1.58.", "One step keeps only the share Z of the correction, 0.75 at the top and 0.79 at the bottom, and iterating the levels restores part of the rest.", "Convergence: the first step is our DFT code's, extrapolated in its k-mesh and basis, with a remainder that is fitted to higher cutoffs in small cells. What the cycles add to it is VASP's, on 8 k-points with the screening cut off at 100 eV. The numerical error is about ±0.09 eV, its largest part from the first step's extrapolations.", "Spin–orbit coupling changes r²SCAN's gap by under 0.02 eV, which isn't included."], "on_the_method": {"caveats": ["The numerical error is about ±0.09 eV, its largest part from the first step's extrapolations."], "uncertainty_of_the_calculation": {"band gap": "0.09 eV"}}}, "run_times": {"this_calculation": ["Our DFT code, G₀W₀@r²SCAN quasiparticle energies with their ground state, 5 runs (14 atoms): from 14 s (1 k-point, 814 bands, 100 eV screening cutoff) to 46 s (3×3×3 k-mesh, 814 bands, 100 eV screening cutoff) on 4 vCPUs (Intel Xeon), summing to 2.6 min.", "Our DFT code, G₀W₀@r²SCAN quasiparticle energies with their ground state, 2 runs (14 atoms): 27 s (1 k-point, 3,205 bands, 260 eV screening cutoff) and 31 s (4×4×4 k-mesh, 814 bands, 100 eV screening cutoff) on 16 vCPUs (Intel Xeon).", "Our DFT code, r²SCAN single point with band energies, 3 runs (14 atoms, 4×4×4 k-mesh): from 12 s (bands at 4 k-points) to 12 s (bands at 2 k-points) on 4 vCPUs (Intel Xeon), summing to 36 s.", "Our DFT code, r²SCAN+SOC single point with band energies (14 atoms, 4×4×4 k-mesh, with a search for the band edges over many further k-points): 11 s on 16 vCPUs (AMD EPYC)."]}}